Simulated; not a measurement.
{"formula": "La3Se4", "space_group": "I-43d", "property": "relaxed structure and ground state", "method": {"name": "vdW-DF2", "program": "VASP 6.6.1", "in_general": "The crystal is relaxed with density functional theory in VASP, a plane-wave PAW code, using vdW-DF2, a nonlocal van der Waals functional, with spin. DFT starts from a learned potential's guess (PET-MAD or PET-OMat) where that lies near the starting structure, and from the starting structure too where the guess goes far. A few collinear magnetic orders are tried wherever a moment survives, and the relaxation keeps the starting symmetry unless such an order lowers it. All this is at 0 K, for perfectly ordered crystals, without zero-point energy, spin–orbit coupling or a Hubbard U. VASP gives the energies, forces and stresses, and our own optimiser moves the atoms and the cell, with the stress corrected for the finite cutoff."}, "structure": {"cell": {"a": 9.397}, "sites": [["La", "12a", 0.375, 0, 0.25], ["Se", "16c", 0.0719, 0.0719, 0.0719]], "relaxed_in": "vdW-DF2", "starting_structure": "a measured one from the Crystallography Open Database", "before_relaxation": {"space_group": "I-43d", "cell": {"a": 9.06}, "sites": [["La", "12a", 0.375, 0, 0.25], ["Se", "16c", 0.075, 0.075, 0.075]]}}, "values": {"volume_Å3_per_atom": 29.63, "density_g_per_cm3": 5.86, "formation_energy_eV_per_atom": -2.052, "band_gap_eV": 0.0, "magnetic_order": "none"}, "measured": ["Measured at an unlisted temperature: a = 9.060 Å (Solid Compound of Transition Elements, Int. Conference Stuttgart 1979, page 114, 1973; COD 1537932). The relaxed volume is 11.6% larger. In the measured cell, the relaxed fractional coordinates put every atom within 0.05 Å of its measured place."], "notes_on_the_results": {"notes": ["Relaxed La₃Se₄: space group I-43d, 14 atoms in the primitive cell, 29.63 Å³ per atom, 5.86 g/cm³", "Neighbours: La has 8 Se (4 at 3.14 and 4 at 3.37 Å). Se has 6 La (3 at 3.14 and 3 at 3.37 Å).", "Formation energy: −2.052 eV per atom, from double hcp La (space group P6_3/mmc) and trigonal Se (space group P3_121).", "Magnetism: no moments. No lower state came from starting with parallel spins.", "Band gap (vdW-DF2): none, so it is a metal. The density of states at the Fermi level, averaged over about 0.1 eV, is 1.36 per eV per atom."]}, "run_times": {"this_calculation": ["VASP, vdW-DF2 single point, 4 runs (14 atoms): from 69 s (4×4×4 k-mesh, light settings) to 2.4 min (5×5×5 k-mesh) on 16 vCPUs (Intel Xeon), summing to 7.5 min.", "The learned potential PET-OMat, finite-difference Hessian to precondition DFT's relaxation (14 atoms): 8 s on 4 vCPUs (Intel Xeon).", "VASP, vdW-DF2 relaxation (14 atoms, 4×4×4 k-mesh, 4 steps): 6.5 min on 16 vCPUs (Intel Xeon).", "VASP, vdW-DF2 single point with band energies (14 atoms, 5×5×5 k-mesh, bands at 32 k-points): 5.2 min on 16 vCPUs (Intel Xeon).", "Together these used 5.1 vCPU-hours."]}}